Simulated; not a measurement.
{"step": "Ru(dmbd)(CO)3* → Ru(CO)3* + dmbd*", "covered_by": "dmbd*, 2 in the cell, or 1.3 a nm²", "abbreviations": {"dmbd": "2,3-dimethylbutadiene, C6H10"}, "face": "Ru(0001)", "about": "Part of a network of reactions for the thermal atomic layer deposition of Ru on itself. The slab was cut from the crystal at rev-vdW-DF2's lattice (a = 2.711, c = 4.276 Å), and is 6.4 Å thick, with its lowest 50% of atoms held. In rev-vdW-DF2's tests of this slab with Cl, CO and an adatom, a finer k-mesh than the energies' moved an energy of adsorption by up to 0.01 eV (0.5%), a wider cell (where the site was the same) by 0.01 eV (0.6%), and more held layers by 0.07 eV (3.3%), where the percentages are of those energies' mean size.", "method": "Plane-wave PAW DFT in our DFT code. rev-vdW-DF2 made the structures and vibrations, from starts that learned potentials proposed, and r²SCAN+rVV10, optB88-vdW and RPBE are single points on those structures. optB88-vdW is close kin to rev-vdW-DF2, so their agreement shows little. RPBE has no dispersion, so it binds large fragments too weakly, to the slab and to each other. A star marks what is adsorbed. Energies are electronic, with no zero-point energy unless they say so. PET-MAD ran with D3 dispersion. The slab is Ru100, with its lowest 50 atoms held, in a cell of 1.59 nm² by 25 Å, with a dipole correction. Its k-mesh is 2×2 shifted for structures and 3×3 shifted for energies, which are extrapolated from a Gaussian smearing of 0.2 eV. Each energy had a search for lower electronic states. rev-vdW-DF2's also tested for a magnet, and the other methods have spin only where it found one. In a bond or a structure the slab's atoms are marked (s) and the layer's (l), and z is from the slab's highest atom under the layer alone. Atoms count as bonded within 1.22 times the sum of their covalent radii plus 0.1 Å, and hollows of different stacking aren't told apart. Wavenumbers are with the slab held still, so by the reduced mass the stretch of a bond to one of its atoms is too low, by up to about half where that atom is much the lighter. The layer is held still too, so the stretch of a heavy atom's bond to one of its light atoms can be several times too low. The layer's copies are spectators, and whatever the equation names is added to them. Every structure has that same count, which stay whole on the slab but are arranged anew, and its energy is taken against the layer alone, as its own search arranged it, which needn't be the lowest way. What is added can squeeze the spectators into the rest of a small cell, which can cost more than on a wide face at this coverage. Only a metal atom that is added, bare or in a complex, may bond to spectators, and not if one of its ligands is their like. Any other bond to one counts as another species, and so as another step. Whether such a layer would form, or last at a process's temperature, isn't tested here. Each reactant and product is at its lowest found, in a cell of its own with the whole layer. But Ru(dmbd)(CO)3* was sought by landing the free molecule, so a lower form may lie behind a barrier. A path may pass through such a form, and the values still count from the given one.", "the_layer_alone_in_rev-vdW-DF2": {"copies_by_their_bonds": {"C to 1 Ru (×2); C to 2 Ru; C to 3 Ru; H to 1 Ru (×2)": 1, "C to 1 Ru (×3); C to 3 Ru": 1}}, "search": "The learned potential PET-MAD began 64 scans, tried tops in 96 further arrangements of the spectators, and refined the lowest. DFT tried 4 of its lowest paths, and a lower one may exist. Moves between sites, of the spectators too, are taken to be faster than the step.", "known_errors": ["Against 15 barriers of small molecules on Ru, Rh, Ir and NiAl, derived from measurements (three are those of functionals that match molecular beams, one of them RPBE), the mean absolute error was 0.41 eV (46% of the mean size) in rev-vdW-DF2, 0.50 (55%) in r²SCAN+rVV10, 0.35 (39%) in optB88-vdW and 0.16 (18%) in RPBE. On average rev-vdW-DF2 put the 7 from the gas 0.56 eV (77%) too low, the 5 splittings on the surface 0.29 eV (31%) too low and the 3 recombinations 0.28 eV (22%) too high. In rev-vdW-DF2, 29 differences between them of over 0.2 eV (0.87 on average) were 58% off, and 86% had the right sign. So rev-vdW-DF2 missed our pass mark (0.2 eV and 25%, with differences under 50% off and 85% right in sign). RPBE met it. Trends between faces are barely tested. No measured case had a halogen, a precursor or a large ligand, or was on Mo or a silicide.", "In all 26 whole reactions that were checked against tabulated enthalpies (of metal halides, carbonyls and RuO₄), all four methods put the way from the gaseous precursor to the film too far uphill, by a mean 1.6 to 1.9 eV a molecule (47% to 57% of the mean size). Their spread doesn't show this error, and how it's shared among the steps is unknown.", "That check is of clean faces. Among spectators only two values were checked, water's binding among O on Ru and CO's barrier to burning among O on Rh (with 0.44 of a layer, against the measured 0.5), and the mean absolute error was 0.18 eV (20% of the mean size) in rev-vdW-DF2, 0.33 (37%) in r²SCAN+rVV10, 0.18 (21%) in optB88-vdW and 0.27 (30%) in RPBE. These are too few for a pass.", "A lower arrangement may exist. A fragment that is no step's reactant has seldom had such a start.", "It found one for 1 of the 2 that had none.", "In 14 random cases with no spin in the narrower cells, VASP's r²SCAN+rVV10 gave the saddles' heights over their two ends within 0.008 eV of this program's on average (1.0% of their mean size), and 0.04 eV at worst."], "outcome": "On the lowest proposed path DFT couldn't converge this step's saddle, so the barrier is only an estimate, which may be too high or too low. The top is no stationary point: DFT relaxed it with its reacting coordinates held where PET-MAD's path was highest, and with springs on any other bond within the adsorbate that was about to part. Its distances from the slab were held too, as a first relaxation slid away from that point or was otherwise unsound. ", "entrance": "PET-MAD pressed the molecule through the layer onto the slab and lifted it off in several ways, and DFT relaxed only the highest point of the lowest one or two, with the height of its centre held and springs that keep its bonds from stretching far, which can raise it. A point whose layer then moved by over 0.8 Å is passed over, so the easiest way in may be lower. It lay 2.7 Å from the slab, and at -0.56 eV against the free molecule in rev-vdW-DF2. So no clear barrier over the gas was seen, but the potential may hide one further in. The layer moved by up to 0.7 Å in that relaxation, so a point further in may lie higher.", "in_rev-vdW-DF2": {"apart": {"Ru(dmbd)(CO)3*": "Ru to 3 Ru; C to 1 Ru (×2); C to 3 Ru; C to 2 Ru; O to 1 Ru"}, "at_the_top": {"bonds_to_the_slab_Å": {"Ru1–Ru(s)": [2.52, 2.61, 2.67], "C18–Ru(s)": [2.0, 2.11, 2.11], "C20–Ru(s)": [2.03], "C22–Ru(s)": [1.99]}, "own_bonds_Å": {"C2–C5": 1.35, "C5–C6": 1.51, "C5–C10": 1.47, "C10–C11": 1.35, "C10–C14": 1.5, "Ru1–O19": 2.17, "C18–O19": 1.27, "Ru1–C20": 1.97, "C20–O21": 1.2, "Ru1–C22": 1.99, "C22–O23": 1.19}, "bader_charge_e": -1.15, "bader_charges_e": {"Ru1": 0.55, "C2": -0.06, "C5": -0.01, "C6": 0.02, "C10": -0.01, "C11": -0.11, "C14": 0.01, "C18": 0.34, "O19": -1.09, "C20": 0.64, "O21": -1.14, "C22": 0.69, "O23": -1.12}, "work_function_eV": {"the_layer_alone": 4.05, "with_it": 4.19}, "wavenumbers_cm-1": "38i 32 52 56 75 84 91 100 108 115 121 181 191 194 203 211 219 292 298 322 327 372 391 403 406 412 432 440 458 462 487 505 545 649 728 765 839 888 904 947 980 1008 1024 1033 1167 1323 1333 1353 1361 1369 1394 1414 1433 1435 1456 1576 1615 1673 1724 2921 2943 2983 2990 2991 2997 3028 3063 3121 3146", "to_the_nearest_spectators_Å": ["H12–H(l) 2.02", "O21–H(l) 2.31"]}}, "notes": ["The clean face's top is no saddle."], "doubts": ["Some of these results are doubtful; see the notes after them."], "notes_on_the_results": {"doubts": ["Ru(dmbd)(CO)3* has a ligand that touches its Ru only by another atom than the usual C, which is 2.71 Å away.", "Ru(dmbd)(CO)3* on the clean face has a ligand that touches its Ru only by another atom than the usual C, which is 2.70 Å away.", "In rev-vdW-DF2 1 of 4 starts of Ru(dmbd)(CO)3* on the clean face didn't stay as they were. The lowest of those became Ru(dmbd)(CO)2* + CO*, 0.15 eV above the given state, which may be short-lived."]}, "run_times": ["a search for a fragment's layers with the learned potential PET-MAD (212 atoms): 4,407 s on 16 vCPUs (AMD EPYC).", "anneals by molecular dynamics, and relaxations with a learned potential, and not DFT (132 atoms): 113 s on one shared H100.", "relaxations with a learned potential, and not DFT (132 atoms): 1 s on one shared H100.", "rev-vdW-DF2 relaxation of a slab in our DFT code, 4 runs (132 atoms): 158 to 423 s each on 16 vCPUs (AMD EPYC).", "a run of our DFT code that needed more memory (132 atoms): 815 s on 16 vCPUs (AMD EPYC).", "rev-vdW-DF2 single point on a slab in our DFT code, with a search for lower electronic states (132 atoms): 463 s on 32 vCPUs (AMD EPYC).", "a search for a fragment's poses with the learned potential PET-MAD (123 atoms): 978 s on 16 vCPUs (AMD EPYC).", "a search for a step's saddles with the learned potential PET-MAD, 3 runs (123 to 155 atoms): 2,233 to 8,035 s each on 16 vCPUs (AMD EPYC).", "a search for a fragment's poses among spectators with the learned potential PET-MAD (155 atoms): 2,826 s on 16 vCPUs (Intel Xeon).", "rev-vdW-DF2 search for a saddle and its ends in our DFT code, with the learned potential PET-MAD choosing the steps (155 atoms): 3,019 s on 16 vCPUs (Intel Xeon).", "r²SCAN+rVV10 single point on a slab in our DFT code, with a search for lower electronic states, 2 runs (132 to 155 atoms): 349 to 462 s each on 16 vCPUs (AMD EPYC).", "optB88-vdW single point on a slab in our DFT code, with a search for lower electronic states, 2 runs (132 to 155 atoms): 102 to 155 s each on 16 vCPUs (AMD EPYC).", "RPBE single point on a slab in our DFT code, with a search for lower electronic states, 2 runs (132 to 155 atoms): 103 to 111 s each on 16 vCPUs (AMD EPYC).", "rev-vdW-DF2 single point on a slab in our DFT code, with a search for lower electronic states, 2 runs (132 to 155 atoms): 83 to 1,048 s each on 16 vCPUs (AMD EPYC).", "rev-vdW-DF2 relaxation of a held top in our DFT code, with the learned potential PET-MAD choosing the steps (155 atoms): 196 s on 16 vCPUs (AMD EPYC).", "rev-vdW-DF2 force constants of an adsorbate by finite differences in our DFT code, 4 runs (155 atoms): 1,290 to 6,036 s each on 16 vCPUs (AMD EPYC, Intel Xeon)."]}